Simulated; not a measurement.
{"formula": "Sr2InTaO6", "space_group": "C2/m", "property": "effective masses", "method": {"name": "r²SCAN without spin–orbit coupling or phonons, as the bare bands' conductivity masses, averaged over each edge's carriers at 300 K", "program": "The DFT code and BoltzTraP2 26.3.1", "known_error": "In our tests against HSE06 with spin–orbit coupling, r²SCAN's mean masses were 8% off for the electrons of 12 semiconductors and 13% off for the holes of nine, which were mostly too light."}, "notes": ["A carrier's mass is the harmonic mean over directions.", "The distance to the next band is the least at one k-point, among the states within 0.1 eV of the edge.", "Coordinates of k are in the reciprocal axes of the conventional cell.", "The remaining notes are on the crystal's structure and ground state.", "In a wide-gap oxide of Ti, V, Nb, Ta, Mo or W, the gap in r²SCAN is typically 0 to 15% below the measured edge of absorption, by our tests."], "values": {"electron_mass_mₑ": 0.67, "electron_masses_by_direction_mₑ": {"at 24° from the normal to the ab plane": 0.62, "along b": 0.68, "at 24° from a": 0.71}, "electron_density_of_states_mass_mₑ": 0.64, "effective_density_of_conduction_states_at_300_K_per_cm3": 1.3e+19, "conduction_bottom_at": "zone-boundary point k = (1, 0, 0)", "distance_to_the_next_conduction_band_eV": 0.35, "hole_mass_mₑ": 2.6, "hole_masses_by_direction_mₑ": {"at 2° from c": 1.9, "along b": 2.1, "at 2° from the normal to the bc plane": 5.5}, "hole_density_of_states_mass_mₑ": 6.1, "effective_density_of_valence_states_at_300_K_per_cm3": 3.7e+20, "valence_top_at": "zone-boundary point k = (1, 0, 0)", "distance_to_the_next_valence_band_eV": 0.0}, "structure": {"cell": {"a": 9.922, "b": 5.746, "c": 5.784, "beta": 125.37}, "sites": [["Sr", "4i", 0.2495, 0, 0.7411], ["In", "2a", 0, 0, 0], ["Ta", "2d", 0, 0.5, 0.5], ["O", "4i", 0.261, 0, 0.1849], ["O", "8j", 0.0415, 0.2585, 0.3029]], "relaxed_in": "r²SCAN", "starting_structure": "a calculated one from the Materials Project"}, "ground_state": {"method": "r²SCAN", "program": "dft", "energy_above_hull_meV_per_atom": 0, "magnetic_order": "none"}, "run_times": {"this_property": ["r²SCAN single point with band energies (10 atoms, 4×4×4 k-mesh, bands at 100 k-points): 18 s on 4 vCPUs (Intel Xeon).", "r²SCAN single point with band energies, 4 runs (10 atoms, 4×4×4 k-mesh): from 8 s (bands at 286 k-points) to 12 s (bands at 263 k-points) on 16 vCPUs, summing to 42 s.", "BoltzTraP2, band interpolation and Boltzmann transport (10 atoms, 8 bands, 613 irreducible k-points): 10 s on 4 vCPUs (Intel Xeon).", "Together these used 13 vCPU-minutes."]}}